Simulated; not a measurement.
{"material": "amorphous SiO₂/largely crystalline HfO₂ with an oxide layer of Th", "family": "dipole layers between amorphous silica and largely crystalline hafnia", "design": {"dopant": "Th", "codopant": null, "share": 50}, "added_cations_1e14_per_cm2": {"Th": 7.26}, "method": "Learned potentials made this structure. NEP89 quenched the two films, and PET-MAD relaxed them, and then, with every mass set to 25 u, melted the middle of the stack at 5000 K, held it at 3200 K for 4.5 ps, cooled it to 1400 K in 9 ps and then to 100 K, and relaxed it. r²SCAN at 500 eV (PAW, Γ point, dipole correction) then relaxed it for up to 12 steps, towards 0.12 eV/Å. Atoms tagged 0 stayed where the potentials put them, and those tagged 2 moved as one body. The undoped stacks' and crystalline oxides' values were calculated beforehand in the DFT code, with the same PAW files. A threshold shift is the vacuum step of a blank, which is the same stack with a layer of HfO₂, less this stack's.", "check_against_measurements": "This method missed its check: for six elements, differences between mean shifts were 0.32 V off, where 0.25 was allowed and predicting no change gives 0.44. That supports a large change's direction, and not its size. The other quantities are unchecked. No measured shift was compared for Th.", "limits": "There is no silicon channel, gate metal or fixed charge, and the layer was put at the interface by hand. The potentials have no explicit long-range electrostatics. PET-MAD's energies favour large dipoles more than r²SCAN's do, so it probably exaggerates differences between layers. The slab's free faces can set its gap. The melt's height is fixed by an assumed volume for each oxide, which the added thickness mostly repeats.", "note": "This is one small glass. Its step scatters from glass to glass by 0.6 to 1.2 V, depending on the layer, so only the mean of many is a prediction. A state's shares are as the DFT code divides it among the atoms, and another division would give other shares.", "zero_of_the_shifts": "The blank only adds HfO₂ to HfO₂, which should shift nothing, yet its vacuum step lies 0.26 ± 0.05 V from that of the stack with no layer, for an unknown cause. So the zero of these shifts is unsure by about that much, and those from the blank were mostly more negative than the measured ones.", "threshold_shift_of_all_cells_V": {"mean": -0.469, "standard_error": 0.066, "cells": 127, "mean_from_the_stack_with_no_layer": -0.197}, "r2SCAN": {"vacuum_step_hafnia_less_silica_eV": 0.172, "slab_gap_eV": 3.997, "highest_filled_state_shares": {"Si": 0.0, "O": 0.95, "Hf": 0.04, "Th": 0.0}, "lowest_empty_state_shares": {"Si": 0.18, "O": 0.59, "Hf": 0.0, "Th": 0.23}, "threshold_shift_V": -2.574, "largest_force_left_eV_per_angstrom": 0.221, "dopants": {"Th": {"effective_coordination_number": 5.41, "oxygen_bond_angstrom": 2.322, "share_of_its_oxygens_on_Si": 0.5, "share_of_its_oxygens_on_Hf": 0.56}}, "Si_O_Si_bridges": 38, "oxygens_on_one_Si": 20, "O_O_bonds": 0}, "structure_from_the_learned_potentials": {"cell_angstrom": [10.5, 10.5, 30.0], "elements": "Si O O O O O Si Si Si O O Si O O O O Si O Si O O Si Si O O O Si O O Si O O Si Si O Si O Si O O Si Si Si O O O O O Si O O O O O O O O O Si O O O Si O Si O Si O O O Si O Hf Hf Hf O O O O O O O O O O O O Hf Hf Hf O O Hf Hf Hf O Hf Hf O Hf Hf O O O O O Hf O O O Hf Hf O Hf O O O Hf O Hf O O O O O O O O Hf O O O O O O Hf Hf Hf O Hf O O O O O O O O Th O O O O Th O Th Th Th Th Th O O O O O Th O O", "tags": "111000101110100101011000000101000111100011001001010100101011011010010101222211222112211111121122212121211122111121112212211112222212212122211122111111111111111111111111", "positions_angstrom": [[9.449, 4.782, 11.548], [9.016, 5.301, 10.065], [4.759, 0.8, 10.533], [1.648, 9.165, 5.837], [3.771, 7.743, 5.459], [7.476, 1.032, 6.1], [3.805, 1.401, 11.74], [8.667, 5.42, 8.513], [5.268, 2.4, 14.266], [1.593, 3.894, 12.837], [3.717, 2.767, 18.181], [5.131, 8.196, 6.246], [1.821, 8.854, 14.135], [7.151, 5.95, 8.393], [3.136, 3.356, 7.402], [9.455, 8.136, 10.692], [9.757, 3.975, 6.491], [3.924, 8.33, 12.605], [4.71, 3.02, 7.374], [4.697, 2.284, 12.747], [1.799, 4.253, 9.711], [0.182, 9.459, 6.453], [2.316, 7.725, 6.155], [6.136, 0.165, 8.122], [9.752, 8.157, 6.116], [8.655, 4.036, 7.679], [6.038, 0.501, 6.562], [7.194, 8.02, 14.92], [9.465, 2.635, 5.686], [1.546, 3.507, 11.254], [4.958, 1.707, 6.436], [1.26, 6.576, 5.736], [10.224, 6.617, 6.301], [8.425, 8.488, 11.909], [10.238, 4.882, 15.024], [8.66, 8.708, 14.862], [7.759, 9.872, 11.381], [5.891, 5.716, 7.404], [1.317, 1.88, 8.704], [0.708, 3.971, 7.208], [5.865, 1.294, 9.423], [1.69, 6.689, 17.832], [0.189, 0.71, 8.863], [9.818, 6.382, 7.872], [8.712, 10.138, 15.62], [0.458, 9.828, 8.029], [9.933, 0.17, 5.737], [7.327, 1.537, 10.127], [9.016, 1.282, 6.453], [2.577, 2.262, 11.092], [6.062, 6.858, 6.23], [9.996, 0.523, 10.311], [9.345, 1.273, 8.074], [4.539, 5.926, 8.296], [3.592, 7.527, 10.129], [2.402, 7.455, 7.765], [5.037, 5.983, 12.066], [9.585, 5.311, 5.562], [2.569, 9.262, 12.765], [2.543, 4.597, 15.303], [4.741, 8.423, 7.817], [3.095, 0.279, 12.66], [3.884, 6.987, 11.7], [5.104, 2.772, 8.919], [8.495, 0.778, 11.05], [5.697, 9.625, 5.74], [1.774, 3.389, 8.273], [10.376, 3.424, 11.191], [5.662, 4.224, 6.804], [1.615, 6.978, 16.238], [3.788, 7.325, 8.572], [4.196, 2.115, 15.484], [4.452, 4.507, 24.101], [7.953, 9.759, 24.119], [6.202, 1.842, 23.004], [7.952, 0.727, 22.727], [7.895, 3.155, 19.677], [9.202, 8.816, 13.327], [6.204, 8.465, 24.488], [4.454, 3.254, 22.516], [7.956, 8.509, 22.534], [6.841, 9.767, 20.28], [4.61, 8.235, 18.962], [6.2, 5.654, 24.534], [6.199, 0.408, 24.54], [0.611, 2.862, 19.04], [7.783, 8.071, 18.257], [4.411, 6.284, 19.848], [4.72, 9.508, 20.428], [7.15, 4.419, 18.239], [6.148, 1.774, 20.908], [4.452, 0.726, 22.719], [9.546, 5.837, 16.608], [1.012, 0.967, 20.088], [4.452, 9.761, 24.116], [0.952, 0.728, 22.72], [0.952, 4.508, 24.107], [7.925, 1.125, 20.123], [4.455, 8.506, 22.533], [7.4, 1.138, 16.277], [7.951, 4.506, 24.105], [8.432, 4.393, 12.72], [2.702, 0.411, 24.537], [8.83, 2.501, 15.738], [9.705, 7.739, 15.69], [2.746, 7.057, 20.844], [2.704, 7.097, 23.014], [9.699, 3.215, 24.48], [10.211, 9.86, 20.262], [0.336, 5.879, 18.272], [4.394, 2.566, 20.167], [1.06, 8.403, 20.429], [9.705, 8.467, 24.49], [7.912, 7.8, 20.186], [2.46, 9.886, 20.504], [1.449, 8.194, 18.412], [7.953, 5.982, 22.721], [9.702, 1.845, 23.008], [3.152, 10.058, 16.668], [9.704, 7.098, 23.015], [2.704, 5.655, 24.534], [9.812, 7.18, 20.855], [0.627, 1.432, 15.615], [8.088, 5.744, 19.553], [4.536, 0.617, 19.276], [2.704, 3.215, 24.472], [0.948, 3.255, 22.522], [9.704, 0.41, 24.541], [2.702, 1.844, 23.003], [7.952, 3.255, 22.519], [7.435, 7.276, 12.192], [9.702, 5.655, 24.534], [0.954, 5.98, 22.72], [9.714, 1.816, 20.898], [0.953, 8.505, 22.533], [10.202, 2.112, 17.356], [0.952, 9.762, 24.115], [6.203, 7.097, 23.013], [6.201, 3.213, 24.474], [4.31, 1.012, 17.251], [3.011, 5.878, 18.272], [7.594, 5.667, 16.47], [4.454, 5.98, 22.716], [2.702, 8.467, 24.487], [9.213, 4.064, 17.733], [6.309, 2.783, 17.269], [5.051, 4.418, 20.011], [5.952, 10.368, 16.921], [1.533, 5.992, 14.085], [0.84, 0.533, 18.099], [10.431, 5.988, 12.053], [1.587, 8.947, 11.496], [2.419, 6.315, 11.907], [1.135, 9.585, 16.275], [4.992, 6.462, 15.418], [6.022, 7.877, 16.965], [9.995, 2.662, 13.909], [4.267, 4.453, 16.514], [9.8, 4.345, 20.083], [6.55, 5.946, 13.736], [5.606, 5.862, 18.081], [8.572, 1.112, 18.127], [5.627, 3.976, 14.504], [2.624, 2.026, 20.891], [8.902, 1.484, 12.437], [0.826, 7.289, 10.401], [6.06, 7.189, 20.856], [6.535, 1.451, 14.507]]}, "structure_after_r2SCAN": {"cell_angstrom": [10.5, 10.5, 30.0], "elements": "Si O O O O O Si Si Si O O Si O O O O Si O Si O O Si Si O O O Si O O Si O O Si Si O Si O Si O O Si Si Si O O O O O Si O O O O O O O O O Si O O O Si O Si O Si O O O Si O Hf Hf Hf O O O O O O O O O O O O Hf Hf Hf O O Hf Hf Hf O Hf Hf O Hf Hf O O O O O Hf O O O Hf Hf O Hf O O O Hf O Hf O O O O O O O O Hf O O O O O O Hf Hf Hf O Hf O O O O O O O O Th O O O O Th O Th Th Th Th Th O O O O O Th O O", "tags": "111000101110100101011000000101000111100011001001010100101011011010010101222211222112211111121122212121211122111121112212211112222212212122211122111111111111111111111111", "positions_angstrom": [[9.497, 4.68, 11.482], [9.051, 5.206, 10.022], [4.711, 0.688, 10.398], [1.648, 9.165, 5.837], [3.771, 7.743, 5.459], [7.476, 1.032, 6.1], [3.824, 1.352, 11.61], [8.667, 5.42, 8.513], [5.408, 2.212, 14.065], [1.721, 3.907, 12.722], [3.908, 2.546, 17.911], [5.131, 8.196, 6.246], [1.754, 8.821, 13.874], [7.151, 5.95, 8.393], [3.136, 3.356, 7.402], [9.44, 8.039, 10.438], [9.757, 3.975, 6.491], [3.964, 8.402, 12.481], [4.71, 3.02, 7.374], [4.834, 2.164, 12.543], [1.825, 4.303, 9.667], [0.182, 9.459, 6.453], [2.316, 7.725, 6.155], [6.136, 0.165, 8.122], [9.752, 8.157, 6.116], [8.655, 4.036, 7.679], [6.038, 0.501, 6.562], [7.491, 7.683, 14.758], [9.465, 2.635, 5.686], [1.623, 3.5, 11.176], [4.958, 1.707, 6.436], [1.26, 6.576, 5.736], [10.224, 6.617, 6.301], [8.432, 8.354, 11.682], [10.187, 4.725, 14.867], [8.934, 8.418, 14.619], [7.781, 9.787, 11.282], [5.891, 5.716, 7.404], [1.317, 1.88, 8.704], [0.708, 3.971, 7.208], [5.867, 1.276, 9.406], [1.884, 6.518, 17.5], [0.189, 0.71, 8.863], [9.818, 6.382, 7.872], [9.007, 9.847, 15.37], [0.458, 9.828, 8.029], [9.933, 0.17, 5.737], [7.311, 1.509, 10.138], [9.016, 1.282, 6.453], [2.651, 2.272, 10.951], [6.062, 6.858, 6.23], [9.996, 0.504, 10.296], [9.345, 1.273, 8.074], [4.539, 5.926, 8.296], [3.589, 7.5, 10.11], [2.402, 7.455, 7.765], [4.995, 5.931, 11.978], [9.585, 5.311, 5.562], [2.557, 9.27, 12.559], [2.427, 4.475, 15.262], [4.741, 8.423, 7.817], [3.027, 0.313, 12.55], [3.896, 6.999, 11.682], [5.104, 2.772, 8.919], [8.491, 0.724, 11.039], [5.697, 9.625, 5.74], [1.774, 3.389, 8.273], [10.457, 3.346, 11.124], [5.662, 4.224, 6.804], [2.13, 7.046, 15.981], [3.788, 7.325, 8.572], [4.28, 1.963, 15.226], [4.68, 4.221, 23.771], [8.18, 9.474, 23.79], [6.43, 1.557, 22.675], [8.18, 0.442, 22.397], [8.067, 2.818, 19.422], [9.332, 8.564, 13.048], [6.432, 8.179, 24.159], [4.681, 2.968, 22.187], [8.184, 8.223, 22.204], [7.09, 9.416, 19.844], [4.775, 7.958, 18.696], [6.428, 5.368, 24.204], [6.427, 0.122, 24.211], [0.788, 2.684, 18.832], [8.122, 7.582, 17.804], [4.624, 6.0, 19.567], [4.877, 9.256, 20.127], [7.156, 4.066, 18.058], [6.357, 1.397, 20.596], [4.68, 0.441, 22.389], [9.416, 5.636, 16.475], [1.228, 0.757, 19.825], [4.68, 9.475, 23.786], [1.18, 0.442, 22.39], [1.18, 4.222, 23.777], [8.155, 0.775, 19.822], [4.682, 8.221, 22.203], [7.623, 0.822, 16.014], [8.179, 4.221, 23.775], [8.431, 4.276, 12.58], [2.93, 0.125, 24.207], [8.97, 2.262, 15.544], [10.035, 7.419, 15.348], [2.956, 6.793, 20.546], [2.932, 6.811, 22.684], [9.927, 2.929, 24.15], [10.409, 9.623, 19.972], [0.507, 5.706, 17.794], [4.641, 2.28, 19.849], [1.25, 8.172, 20.132], [9.933, 8.181, 24.16], [8.128, 7.495, 19.795], [2.687, 9.627, 20.222], [1.594, 7.99, 18.152], [8.181, 5.696, 22.391], [9.929, 1.56, 22.679], [3.389, 9.909, 16.369], [9.932, 6.812, 22.685], [2.932, 5.37, 24.204], [10.015, 6.885, 20.508], [0.827, 1.345, 15.418], [8.202, 5.423, 19.254], [4.742, 0.354, 18.962], [2.931, 2.93, 24.142], [1.176, 2.969, 22.193], [9.931, 0.124, 24.211], [2.93, 1.558, 22.673], [8.18, 2.969, 22.19], [7.424, 7.156, 11.93], [9.93, 5.37, 24.205], [1.182, 5.694, 22.391], [9.917, 1.546, 20.601], [1.181, 8.22, 22.203], [10.366, 1.957, 17.147], [1.18, 9.476, 23.786], [6.431, 6.812, 22.683], [6.429, 2.927, 24.144], [4.588, 0.829, 16.956], [3.138, 5.652, 18.044], [7.529, 5.211, 16.219], [4.682, 5.694, 22.386], [2.93, 8.182, 24.157], [9.32, 3.823, 17.532], [6.453, 2.334, 17.076], [5.435, 4.102, 19.641], [6.176, 10.043, 16.63], [1.447, 5.985, 14.053], [1.044, 0.371, 17.866], [10.445, 5.902, 11.978], [1.636, 9.014, 11.236], [2.397, 6.424, 11.93], [1.348, 9.449, 16.09], [5.096, 6.3, 15.149], [6.117, 7.646, 16.691], [10.207, 2.545, 13.798], [4.273, 4.274, 16.231], [9.885, 4.06, 19.889], [6.658, 5.735, 13.516], [5.677, 5.625, 17.787], [8.798, 0.815, 17.851], [5.758, 3.778, 14.314], [2.872, 1.77, 20.577], [8.915, 1.411, 12.416], [0.859, 7.231, 10.328], [6.291, 6.892, 20.527], [6.621, 1.202, 14.32]]}, "run_times": ["melt and quench of 2 cells with the learned potential PET-MAD, 64 runs (168 atoms): 2,776 to 5,001 s each on 4 vCPUs (AMD EPYC, Intel Xeon).", "r²SCAN relaxation, 127 runs (168 atoms): 162 to 802 s each on 16 vCPUs (AMD EPYC, Intel Xeon).", "HSE06 single point, 4 runs (168 atoms): 509 to 933 s each on 16 vCPUs (AMD EPYC, Intel Xeon)."]}